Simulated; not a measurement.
{"series": "Fluorite oxides with 4 La on cation sites and 2 W on cation sites, in a cell of 32 formula units, stress-free", "what_changes": "the host", "about": "These values are gathered from the members' own records, and the series may have further members that aren't given here. A pair of members is compared in the methods that have both. The methods disagree on it if two put it in opposite orders, each by more than any stated margin, and it's otherwise too close to tell if one is within that margin. Signs are counted likewise. A percentage is null where the mean size is within the margin. Agreement between methods doesn't show that they're right.", "quantities": [{"quantity": "the monoclinic (P2₁/c) phase's energy over the polar phase's, in meV per formula unit", "methods_and_checks": ["DFT, from structures that the learned potential PET-MAD proposed. Each semilocal functional has its own relaxations, and any other method is a single point on those of r²SCAN+rVV10. The nearest checks against measurements follow, for r²SCAN+rVV10. The tetragonal phase's energy over the monoclinic's at 0 K, against the heats of that change in hot HfO2 and ZrO2: 28% too high on 2 values (mark 30%); the change is 98% off. This missed our marks. Whether the dopants with which one lab found a high remanent polarisation (Y, La, Sr, Ba, Nd, Sm and Er) favour polar over monoclinic HfO2, at 6.25%, more than those with a low one (Al, Ga, In, Mg, Co and Ni): 42 of 42 pairs go the right way. This met our marks. The order within either group wasn't tested. Which way HfO2's phases move with more Y, Sr, Ba, Mg or Ce, against experiment: 5 of 6 go the right way. This met our marks. The wrong one is Mg's."], "members": [{"member": "Hf0.5Zr0.5O2", "note": "Its own record lists a doubt. The cell that is listed as the monoclinic phase is strongly distorted, and lies 41% of the way to the tetragonal phase.", "r²SCAN": -45.1, "PBEsol": -34.6, "LDA": -17.1, "HSE06": -56.6}, {"member": "HfO2", "note": "Its own record lists a doubt. The cell that is listed as the monoclinic phase is strongly distorted, and lies 38% of the way to the tetragonal phase.", "r²SCAN": -49.3, "PBEsol": -36.8, "LDA": -18.6, "HSE06": -61.8}, {"member": "ZrO2", "note": "Its own record lists a doubt. The cell that is listed as the monoclinic phase is strongly distorted, and lies 43% of the way to the tetragonal phase.", "r²SCAN": -43.7, "PBEsol": -35.4, "LDA": -18.4, "HSE06": -56.9}]}, {"quantity": "the tetragonal (P4₂/nmc) phase's energy over the polar phase's, in meV per formula unit", "methods_and_checks": ["DFT, from structures that the learned potential PET-MAD proposed. Each semilocal functional has its own relaxations, and any other method is a single point on those of r²SCAN+rVV10. The nearest checks against measurements follow, for r²SCAN+rVV10. The tetragonal phase's energy over the monoclinic's at 0 K, against the heats of that change in hot HfO2 and ZrO2: 28% too high on 2 values (mark 30%); the change is 98% off. This missed our marks. Whether the dopants with which one lab found a high remanent polarisation (Y, La, Sr, Ba, Nd, Sm and Er) favour polar over monoclinic HfO2, at 6.25%, more than those with a low one (Al, Ga, In, Mg, Co and Ni): 42 of 42 pairs go the right way. This met our marks. The order within either group wasn't tested. Which way HfO2's phases move with more Y, Sr, Ba, Mg or Ce, against experiment: 5 of 6 go the right way. This met our marks. The wrong one is Mg's."], "members": [{"member": "Hf0.5Zr0.5O2", "note": "Its own record lists a doubt. The cell that is listed as tetragonal is so only on average. It has distorted with the cell's own period, and only 27% of the Hf and Zr that could have eight bonds keep them. An undistorted tetragonal phase would lie higher.", "r²SCAN+rVV10": -36.0, "r²SCAN": -41.1, "PBEsol": -34.4, "LDA": -34.4, "HSE06": -43.4}, {"member": "HfO2", "note": "A cell that was begun as the Pbcn phase ended nearest to the tetragonal one, 2.9 meV per formula unit lower in r²SCAN+rVV10, and isn't counted. Its own record lists a doubt. The cell that is listed as tetragonal is so only on average. It has distorted with the cell's own period, and only 35% of the Hf and Zr that could have eight bonds keep them. An undistorted tetragonal phase would lie higher.", "r²SCAN+rVV10": -17.0, "r²SCAN": -19.5, "PBEsol": -18.0, "LDA": -17.6, "HSE06": -23.9}, {"member": "ZrO2", "note": "Its own record lists a doubt. The cell that is listed as tetragonal is so only on average. It has distorted with the cell's own period, and only 62% of the Hf and Zr that could have eight bonds keep them. An undistorted tetragonal phase would lie higher.", "r²SCAN+rVV10": -35.8, "r²SCAN": -35.2, "PBEsol": -34.0, "LDA": -45.9, "HSE06": -34.2}], "agreement": {"margin": 2.0, "all methods": {"on_each_member's_sign": {"agree": 3, "disagree": 0}, "on_each_pair's_order": {"agree": 2, "disagree": 1}}, "r²SCAN against r²SCAN+rVV10": {"on_each_member's_sign": {"agree": 3, "disagree": 0}, "on_each_pair's_order": {"agree": 2, "disagree": 0, "too_close_to_tell": 1}, "mean_difference": -2.33, "mean_absolute_difference_as_percent_of_the_mean_size": 9.2, "mean_absolute_difference_in_changes_between_members_as_percent_of_their_mean_size": 30.0}, "PBEsol against r²SCAN+rVV10": {"on_each_member's_sign": {"agree": 3, "disagree": 0}, "on_each_pair's_order": {"agree": 2, "disagree": 0, "too_close_to_tell": 1}, "mean_difference": 0.8, "mean_absolute_difference_as_percent_of_the_mean_size": 5.0, "mean_absolute_difference_in_changes_between_members_as_percent_of_their_mean_size": 14.7}, "LDA against r²SCAN+rVV10": {"on_each_member's_sign": {"agree": 3, "disagree": 0}, "on_each_pair's_order": {"agree": 2, "disagree": 0, "too_close_to_tell": 1}, "mean_difference": -3.03, "mean_absolute_difference_as_percent_of_the_mean_size": 13.9, "mean_absolute_difference_in_changes_between_members_as_percent_of_their_mean_size": 61.6}, "HSE06 against r²SCAN+rVV10": {"on_each_member's_sign": {"agree": 3, "disagree": 0}, "on_each_pair's_order": {"agree": 2, "disagree": 0, "too_close_to_tell": 1}, "mean_difference": -4.23, "mean_absolute_difference_as_percent_of_the_mean_size": 17.9, "mean_absolute_difference_in_changes_between_members_as_percent_of_their_mean_size": 47.4}}}, {"quantity": "the polar phase's gap, in eV", "methods_and_checks": ["DFT, from structures that the learned potential PET-MAD proposed. Each semilocal functional has its own relaxations, and any other method is a single point on those of r²SCAN+rVV10. The gap counts a defect's level. The nearest checks against measurements follow. The HSE06 gap, against a film of Hf0.5Zr0.5O2: 6% too high on 1 value (mark 10%). This met our marks."], "members": [{"member": "Hf0.5Zr0.5O2", "r²SCAN+rVV10": 2.87, "r²SCAN": 2.9, "PBEsol": 2.5, "LDA": 2.44, "HSE06": 3.9}, {"member": "HfO2", "r²SCAN+rVV10": 2.78, "r²SCAN": 2.82, "PBEsol": 2.43, "LDA": 2.38, "HSE06": 3.82}, {"member": "ZrO2", "r²SCAN+rVV10": 2.91, "r²SCAN": 2.94, "PBEsol": 2.53, "LDA": 2.47, "HSE06": 3.94}], "agreement": {"margin": 0.03, "all methods": {"on_each_member's_sign": {"agree": 3, "disagree": 0}, "on_each_pair's_order": {"agree": 2, "disagree": 0, "too_close_to_tell": 1}}, "r²SCAN against r²SCAN+rVV10": {"on_each_member's_sign": {"agree": 3, "disagree": 0}, "on_each_pair's_order": {"agree": 3, "disagree": 0}, "mean_difference": 0.0333, "mean_absolute_difference_as_percent_of_the_mean_size": 1.2, "mean_absolute_difference_in_changes_between_members_as_percent_of_their_mean_size": 7.7}, "PBEsol against r²SCAN+rVV10": {"on_each_member's_sign": {"agree": 3, "disagree": 0}, "on_each_pair's_order": {"agree": 2, "disagree": 0, "too_close_to_tell": 1}, "mean_difference": -0.367, "mean_absolute_difference_as_percent_of_the_mean_size": 12.9, "mean_absolute_difference_in_changes_between_members_as_percent_of_their_mean_size": 23.1}, "LDA against r²SCAN+rVV10": {"on_each_member's_sign": {"agree": 3, "disagree": 0}, "on_each_pair's_order": {"agree": 2, "disagree": 0, "too_close_to_tell": 1}, "mean_difference": -0.423, "mean_absolute_difference_as_percent_of_the_mean_size": 14.8, "mean_absolute_difference_in_changes_between_members_as_percent_of_their_mean_size": 30.8}, "HSE06 against r²SCAN+rVV10": {"on_each_member's_sign": {"agree": 3, "disagree": 0}, "on_each_pair's_order": {"agree": 3, "disagree": 0}, "mean_difference": 1.03, "mean_absolute_difference_as_percent_of_the_mean_size": 36.2, "mean_absolute_difference_in_changes_between_members_as_percent_of_their_mean_size": 7.7}}}, {"quantity": "the barrier to uniform reversal by the tetragonal structure, in meV per formula unit", "methods_and_checks": ["DFT, from structures that the learned potential PET-MAD proposed. Each semilocal functional has its own relaxations, and any other method is a single point on those of r²SCAN+rVV10. A barrier is its top over the starting state, so it leaves out the larger climb from any lower structure on the way. Barriers have no measured values. The nearest checks against measurements follow, for r²SCAN+rVV10. The steepest slope of a uniform reversal's energy against its polarisation, on the route where it's least, against the coercive fields along c of (111) HfO2 films with Ce, Y or Zr: 7.7 times as large on 5 values (mark 50%). This missed our marks. Films switch by nuclei and moving walls."], "members": [{"member": "Hf0.5Zr0.5O2", "note": "Its own record lists a doubt. In r²SCAN, the reversed state of the route by the tetragonal structure relaxed to a structure nearer to the Pbcn phase.", "r²SCAN+rVV10": 11.2, "PBEsol": 11.8, "LDA": 15.5, "HSE06": 4.9}, {"member": "HfO2", "note": "No value, as the reversed state relaxed to a structure nearer to the Pbcn phase."}, {"member": "ZrO2", "note": "Its own record lists a doubt. In r²SCAN, the reversed state of the route by the tetragonal structure relaxed to a structure nearer to the Pbcn phase. In r²SCAN+rVV10 the band by the tetragonal structure passes through a structure 26 meV per formula unit below both polar states. The barrier that is given counts from the start, and the climb out of that structure is larger. The free path reaches the same state as the route by the tetragonal structure over a lower top whose rows are also in step, so that band's barrier may be only an upper bound. The rest of the free path needn't be uniform, though.", "PBEsol": 8.4, "LDA": 10.5, "HSE06": 1.8}]}, {"quantity": "the barrier to uniform reversal across the cation planes, in meV per formula unit", "methods_and_checks": ["DFT, from structures that the learned potential PET-MAD proposed. Each semilocal functional has its own relaxations, and any other method is a single point on those of r²SCAN+rVV10. A barrier is its top over the starting state, so it leaves out the larger climb from any lower structure on the way. Barriers have no measured values. The nearest checks against measurements follow, for r²SCAN+rVV10. The steepest slope of a uniform reversal's energy against its polarisation, on the route where it's least, against the coercive fields along c of (111) HfO2 films with Ce, Y or Zr: 7.7 times as large on 5 values (mark 50%). This missed our marks. Films switch by nuclei and moving walls."], "members": [{"member": "Hf0.5Zr0.5O2", "r²SCAN+rVV10": 152.7, "r²SCAN": 167.0, "PBEsol": 151.0, "LDA": 149.2, "HSE06": 182.6}, {"member": "HfO2", "r²SCAN+rVV10": 163.4, "r²SCAN": 175.1, "PBEsol": 161.0, "LDA": 158.4, "HSE06": 190.9}, {"member": "ZrO2", "r²SCAN+rVV10": 141.7, "r²SCAN": 153.7, "PBEsol": 140.2, "LDA": 138.8, "HSE06": 170.9}], "agreement": {"margin": 2.0, "all methods": {"on_each_member's_sign": {"agree": 3, "disagree": 0}, "on_each_pair's_order": {"agree": 3, "disagree": 0}}, "r²SCAN against r²SCAN+rVV10": {"on_each_member's_sign": {"agree": 3, "disagree": 0}, "on_each_pair's_order": {"agree": 3, "disagree": 0}, "mean_difference": 12.7, "mean_absolute_difference_as_percent_of_the_mean_size": 8.3, "mean_absolute_difference_in_changes_between_members_as_percent_of_their_mean_size": 12.0}, "PBEsol against r²SCAN+rVV10": {"on_each_member's_sign": {"agree": 3, "disagree": 0}, "on_each_pair's_order": {"agree": 3, "disagree": 0}, "mean_difference": -1.87, "mean_absolute_difference_as_percent_of_the_mean_size": 1.2, "mean_absolute_difference_in_changes_between_members_as_percent_of_their_mean_size": 4.1}, "LDA against r²SCAN+rVV10": {"on_each_member's_sign": {"agree": 3, "disagree": 0}, "on_each_pair's_order": {"agree": 3, "disagree": 0}, "mean_difference": -3.8, "mean_absolute_difference_as_percent_of_the_mean_size": 2.5, "mean_absolute_difference_in_changes_between_members_as_percent_of_their_mean_size": 9.7}, "HSE06 against r²SCAN+rVV10": {"on_each_member's_sign": {"agree": 3, "disagree": 0}, "on_each_pair's_order": {"agree": 3, "disagree": 0}, "mean_difference": 28.9, "mean_absolute_difference_as_percent_of_the_mean_size": 18.9, "mean_absolute_difference_in_changes_between_members_as_percent_of_their_mean_size": 11.1}}}, {"quantity": "the barrier on the lowest free path found, in meV per formula unit", "methods_and_checks": ["DFT, from structures that the learned potential PET-MAD proposed. Each semilocal functional has its own relaxations, and any other method is a single point on those of r²SCAN+rVV10. A barrier is its top over the starting state, so it leaves out the larger climb from any lower structure on the way. On a free path the rows of atoms needn't reverse in step, so its barrier depends on the cell's size. The main method is r²SCAN+rVV10. The other methods have only the saddle that is highest in the main one. Barriers have no measured values. The nearest checks against measurements follow, for r²SCAN+rVV10. The steepest slope of a uniform reversal's energy against its polarisation, on the route where it's least, against the coercive fields along c of (111) HfO2 films with Ce, Y or Zr: 7.7 times as large on 5 values (mark 50%). This missed our marks. Films switch by nuclei and moving walls."], "members": [{"member": "Hf0.5Zr0.5O2", "note": "Not every route had a reversed state to search towards. Its own record lists a doubt. In LDA no saddle was found near the free path's top, so it has no value there. In PET-MAD the free path passes through a structure 24 meV per formula unit below both polar states. The barrier that is given counts from the start, and the climb out of that structure is larger. On the free path HSE06 has only a point at the r²SCAN+rVV10 top, and is much lower there. Its own top may lie elsewhere on that path and be higher.", "r²SCAN+rVV10": 4.8, "r²SCAN": 2.1, "PBEsol": 5.2, "HSE06": 2.0}, {"member": "HfO2", "note": "Not every route had a reversed state to search towards. Its own record lists a doubt. The structure found as the free path's top lies no higher than an end of its path in HSE06 (-2.6 meV per formula unit), so it's no top there, and isn't given as a barrier. r²SCAN+rVV10 found no saddle near the free path's top, which was only relaxed across PET-MAD's path, and wasn't relaxed in other functionals. The free path's top lies at 0.35 eV a cell in PET-MAD and 0.74 in r²SCAN+rVV10, where an atom has moved 0.75 Å from the path. So the search is a poor guide here, and it wasn't tested that this saddle still joins the two states."}, {"member": "ZrO2", "note": "Its rows are in step at its top. Not every route had a reversed state to search towards. Its own record lists a doubt. In PET-MAD the free path passes through a structure 16 meV per formula unit below both polar states. The barrier that is given counts from the start, and the climb out of that structure is larger. The structure found as the free path's top lies no higher than an end of its path in HSE06 (-1.2 meV per formula unit), so it's no top there, and isn't given as a barrier.", "r²SCAN+rVV10": 4.0, "r²SCAN": 0.7, "PBEsol": 4.7, "LDA": 5.4}]}, {"quantity": "the polarisation that reverses by the tetragonal structure, in μC/cm²", "methods_and_checks": ["DFT, from structures that the learned potential PET-MAD proposed. Each semilocal functional has its own relaxations, and any other method is a single point on those of r²SCAN+rVV10. The nearest checks against measurements follow, for r²SCAN+rVV10. The polarisation by the tetragonal route, against spontaneous ones inferred from Y-doped HfO2 films: 12% off on 3 values (mark 20%). This met our marks. That polarisation, against √3 times the remanent one of (111) HfO2 films with Ce, Y or Zr: 2.1 times as large on 5 values (mark 20%); the changes are 46% off; 2 of 2 go the right way. This missed our marks. A remanent value counts only the part of a film that is polar and switches."], "members": [{"member": "Hf0.5Zr0.5O2", "note": "Its own record lists a doubt. In r²SCAN, the reversed state of the route by the tetragonal structure relaxed to a structure nearer to the Pbcn phase.", "r²SCAN+rVV10": 40.1, "PBEsol": 40.5, "LDA": 47.7}, {"member": "HfO2", "note": "No value, as the reversed state relaxed to a structure nearer to the Pbcn phase."}, {"member": "ZrO2", "note": "Its own record lists a doubt. In r²SCAN, the reversed state of the route by the tetragonal structure relaxed to a structure nearer to the Pbcn phase.", "r²SCAN+rVV10": 39.5, "PBEsol": 40.1, "LDA": 47.3}], "agreement": {"margin": 0.3, "all methods": {"on_each_member's_sign": {"agree": 2, "disagree": 0}, "on_each_pair's_order": {"agree": 1, "disagree": 0}}, "PBEsol against r²SCAN+rVV10": {"on_each_member's_sign": {"agree": 2, "disagree": 0}, "on_each_pair's_order": {"agree": 1, "disagree": 0}, "mean_difference": 0.5, "mean_absolute_difference_as_percent_of_the_mean_size": 1.3, "mean_absolute_difference_in_changes_between_members_as_percent_of_their_mean_size": 33.3}, "LDA against r²SCAN+rVV10": {"on_each_member's_sign": {"agree": 2, "disagree": 0}, "on_each_pair's_order": {"agree": 1, "disagree": 0}, "mean_difference": 7.7, "mean_absolute_difference_as_percent_of_the_mean_size": 19.3, "mean_absolute_difference_in_changes_between_members_as_percent_of_their_mean_size": 33.3}}}, {"quantity": "the polarisation that reverses across the cation planes, in μC/cm²", "methods_and_checks": ["DFT, from structures that the learned potential PET-MAD proposed. Each semilocal functional has its own relaxations, and any other method is a single point on those of r²SCAN+rVV10. The nearest checks against measurements follow, for r²SCAN+rVV10. The polarisation by the tetragonal route, against spontaneous ones inferred from Y-doped HfO2 films: 12% off on 3 values (mark 20%). This met our marks. That polarisation, against √3 times the remanent one of (111) HfO2 films with Ce, Y or Zr: 2.1 times as large on 5 values (mark 20%); the changes are 46% off; 2 of 2 go the right way. This missed our marks. A remanent value counts only the part of a film that is polar and switches."], "members": [{"member": "Hf0.5Zr0.5O2", "r²SCAN+rVV10": 74.3, "r²SCAN": 77.0, "PBEsol": 74.4, "LDA": 74.6}, {"member": "HfO2", "r²SCAN+rVV10": 74.1, "r²SCAN": 76.2, "PBEsol": 74.2, "LDA": 73.8}, {"member": "ZrO2", "r²SCAN+rVV10": 73.8, "r²SCAN": 75.7, "PBEsol": 73.9, "LDA": 74.3}], "agreement": {"margin": 0.3, "all methods": {"on_each_member's_sign": {"agree": 3, "disagree": 0}, "on_each_pair's_order": {"agree": 0, "disagree": 1, "too_close_to_tell": 2}}, "r²SCAN against r²SCAN+rVV10": {"on_each_member's_sign": {"agree": 3, "disagree": 0}, "on_each_pair's_order": {"agree": 1, "disagree": 0, "too_close_to_tell": 2}, "mean_difference": 2.23, "mean_absolute_difference_as_percent_of_the_mean_size": 3.0, "mean_absolute_difference_in_changes_between_members_as_percent_of_their_mean_size": 160.0}, "PBEsol against r²SCAN+rVV10": {"on_each_member's_sign": {"agree": 3, "disagree": 0}, "on_each_pair's_order": {"agree": 1, "disagree": 0, "too_close_to_tell": 2}, "mean_difference": 0.1, "mean_absolute_difference_as_percent_of_the_mean_size": 0.1, "mean_absolute_difference_in_changes_between_members_as_percent_of_their_mean_size": 0.0}, "LDA against r²SCAN+rVV10": {"on_each_member's_sign": {"agree": 3, "disagree": 0}, "on_each_pair's_order": {"agree": 0, "disagree": 0, "too_close_to_tell": 3}, "mean_difference": 0.167, "mean_absolute_difference_as_percent_of_the_mean_size": 0.5, "mean_absolute_difference_in_changes_between_members_as_percent_of_their_mean_size": 160.0}}}]}